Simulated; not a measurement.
{"formula": "Hg3PaSe2Br6", "space_group": "C2/m", "property": "magnetic ground state among collinear orders", "method": {"name": "r²SCAN+rVV10", "program": "dft", "known_error": "On insulators without a U in our tests, it told rightly whether a magnet has a net moment or is an antiferromagnet in 124 of 135, missed measured ordered moments by 0.4 μB on average, and gave an order to 9 of 22 that really have none. Its competing phases and elements may have used any of our builds. Put on one zero, their energies agreed within 0.13 meV per atom in nine of ten, but about one magnetic run in fifty ended in another state."}, "notes": ["The moments are spins alone, and a site's is that within a sphere whose radius is about 0.4 of its atom's shortest bond.", "A label such as Hg1 counts that element's sites, in the structure's order.", "The values with spin–orbit coupling rest on a further run, with no atom moved and the spins started along c. All the others leave it out.", "Few compounds of Pa have been made, so a missing competing phase is likelier than usual."], "caution": "Some of these results are doubtful; see the notes after them.", "values": {"magnetic_order": "antiferromagnetic", "kind_of_order_is_decided_in_this_method": false, "net_moment_μB_per_formula_unit": 0.0, "site_moments_μB": {"Hg1": [0.18, -0.18], "Se": [0.14, -0.14]}, "with_spin_orbit": {"sizes_of_spin_moments_μB": {"Hg": {"from": 0.01, "to": 0.18}}}, "without_it_on_the_same_k_points": {"sizes_of_spin_moments_μB": {"Hg": {"from": 0.01, "to": 0.18}}}, "list_of_orders": [{"order": "the ground state's order (spins opposed in all of the Hg1–Hg1 pairs at 6.87 Å, none at 7.53 Å and all at 9.26 Å)", "energy_meV_per_magnetic_atom": -14.1}, {"order": "spins opposed in none of the Hg1–Hg1 pairs at 6.87 Å, none at 7.53 Å and all at 9.26 Å", "energy_meV_per_magnetic_atom": -9.3}, {"order": "spins opposed in all of the Hg1–Hg1 pairs at 6.87 Å, all at 7.53 Å and half at 9.26 Å", "energy_meV_per_magnetic_atom": -4.5}, {"order": "spins opposed in none of the Hg1–Hg1 pairs at 6.87 Å, all at 7.53 Å and half at 9.26 Å", "energy_meV_per_magnetic_atom": -3.9}, {"order": "parallel spins", "energy_meV_per_magnetic_atom": 0}]}, "structure": {"cell": {"a": 17.03, "b": 7.53, "c": 6.859, "beta": 114.5}, "sites": [["Hg", "2a", 0, 0, 0], ["Hg", "4e", 0.25, 0.25, 0], ["Pa", "2d", 0, 0.5, 0.5], ["Se", "4i", 0.1828, 0, 0.1179], ["Br", "4i", 0.4124, 0, 0.0648], ["Br", "8j", 0.107, 0.2466, 0.4702]], "relaxed_in": "r²SCAN+rVV10", "starting_structure": "a calculated one from the Alexandria database"}, "ground_state": {"method": "r²SCAN+rVV10", "program": "dft", "energy_above_hull_meV_per_atom": 75}, "notes_on_the_results": {"notes": ["A second start reached a lower form with another magnetic state, so the kind of order isn't decided.", "By their coarse meshes of k-points, the list's energies can be several meV off.", "Started from a learned potential's guess instead, DFT relaxes the crystal into another form, with space group C2/m and 31.53 Å³ per atom, which is 17 meV per atom lower, and which the energy above the hull doesn't count. That form is ferromagnetic, with moments of up to 0.92 μB within atomic spheres.", "Spins are opposed in all of the Hg1–Hg1 pairs at 6.86 Å and in none at 7.53 Å. The spins form alternating (001) layers, 6.2 Å apart.", "This is the lowest state found from 11 collinear starts. The list's distances and energies, per magnetic atom, are from rougher runs with fewer k-points, on the structure relaxed from parallel spins. With the two compared states relaxed and with the full k-points, this state lies 14.9 meV per magnetic atom below parallel spins. The list leaves out further states, from +9.0 up. The atoms that count as magnetic here are 1/3 of the Hg.", "The ground state's band edges weren't searched for again with spin–orbit coupling, so its gap with that may be too wide.", "In r²SCAN+rVV10, a gap as narrow as this crystal's is often half the real one, or less."]}}